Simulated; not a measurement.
{"formula": "HfIrCuSn", "space_group": "F-43m", "property": "band gap", "method": {"name": "HSE06, without phonons or spin–orbit coupling, but for the values that name the coupling", "program": "dft", "known_error": "In our tests on nine compounds of Pd, Pt or Ir without moments, none an oxide, fluoride or chloride, HSE06 missed the measured gap by 0.3 eV on average, either way."}, "notes": ["In our tests on eight semiconductors of Ru or Ir, HSE06's gaps were 0.3 eV wider than measured on average, and r²SCAN's were the nearer in six.", "HSE06's band edges were sought on its k-mesh, at points where the ground state's bands lie at or near their edges, and where its own levels pointed to a narrower gap. So a place that symmetry doesn't fix is usually taken from those bands, and is only rough.", "The change that spin–orbit coupling makes to the gap is from HSE06 made self-consistent with it.", "Coordinates of k are in the reciprocal axes of the conventional cell."], "structure": {"cell": {"a": 6.436}, "sites": [["Hf", "4a", 0, 0, 0], ["Ir", "4c", 0.25, 0.25, 0.25], ["Cu", "4d", 0.75, 0.75, 0.75], ["Sn", "4b", 0.5, 0.5, 0.5]], "relaxed_in": "r²SCAN", "starting_structure": "a calculated one from the Open Quantum Materials Database"}, "values": {"band_gap_eV": 0.62, "gap_type": "indirect", "valence_top_at": "near k = (0.38, 0.38, 0)", "conduction_bottom_at": "X", "least_direct_gap_eV": 1.43, "least_direct_gap_at": "L", "band_gap_with_spin_orbit_eV": 0.69, "least_direct_gap_with_spin_orbit_eV": 1.42}, "ground_state": {"method": "r²SCAN", "program": "dft", "energy_above_hull_meV_per_atom": 103, "band_gap_eV": 0.23, "band_gap_with_spin_orbit_eV": 0.28, "magnetic_order": "none"}, "run_times": {"this_property": ["HSE06 single point with band energies, 2 runs (4 atoms): 7 s (4×4×4 k-mesh, bands at 1 k-point) and 15 s (6×6×6 k-mesh, bands at 2 k-points) on 16 vCPUs (AMD EPYC).", "HSE06+SOC single point with band energies (4 atoms, 4×4×4 k-mesh, bands at 1 k-point): 26 s on 16 vCPUs (AMD EPYC).", "Together these used 13 vCPU-minutes."]}}